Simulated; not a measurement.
{"material": "PtSSe (Se–Pt–S from the bottom) on H-MoTe₂, antiparallel", "series": ["One layer on H-MoTe₂, antiparallel, on a common lattice: the upper layer changes", "PtSSe (Se–Pt–S from the bottom) on one layer, antiparallel, on a common lattice: the lower layer changes"], "method": "Plane-wave PAW DFT in VASP, with static nuclei and a dipole correction, for a free-standing stack. It's relaxed in r²SCAN+rVV10 at 400 eV and 12×12 k-points, and again in each of rev-vdW-DF2, optB86b-vdW and LDA, on that method's own lattice. The layers are strained to one lattice, at which their tensions cancel, so there is no moiré. HSE06-D3(BJ) gives single points on the r²SCAN+rVV10 structures, at 350 eV and 9×9 k-points. Levels are generalised Kohn–Sham ones, on the mesh and the lines of symmetry, or for HSE06 on its mesh and at the main method's edges and valleys. Spin–orbit coupling is left out unless it's named, and starts with spin were tried in r²SCAN+rVV10. Each layer's type of structure is assumed, and it may never have been made in that form. The whole upper layer is shifted along the cell's long diagonal, and at each shift only its mean place in the plane is held. Each stacking keeps its symmetry, which in the hollows is threefold. Barriers and stresses are read from a Fourier series through those energies and slopes. Real bilayers switch by moving their walls, so the barrier gives no coercive field. The FFT grids are set by hand, so that compared runs share them, and VASP warns wherever one is under its accurate size.", "definitions": "In the eclipsed stacking the facing anions lie over each other, and the hollow ones are a third and two thirds of the cell's long diagonal from it. A stacking's letters are its planes' sites from the bottom, with capitals for the anions and a space between layers. Two layers are parallel if the sites run the same way from the first plane of each to its second. The binding energy is against the layers alone on the same lattice, per area of one interface, and a spacing is between the facing planes of atoms. The potential's step is the electrostatic potential in the vacuum above less that below, and so is positive where the dipole points up. An electron's vacuum level is that much higher below than above. The polarisation is the dipole per area, which is ε₀ times the step. The moved electrons are those that cross the middle of a gap as the layers are put together.", "known_errors": ["Against measurements, r²SCAN+rVV10's mean absolute error, as a share of their mean, is 16% for the steps of BN's and four dichalcogenides' parallel stacks of 2 to 6 layers (chiefly Wang et al., arXiv:2108.07659, and Cao et al., arXiv:2407.20303; 14 values, mostly too low; 18% in changes between like cases, with 13 of 16 the right way; mark met); 2.8% for a BN bilayer's steps up to 1.7 GPa (arXiv:2609.30491; 5 values, mostly too high; 13% in changes between like cases, with 10 of 10 the right way; mark met); 6% for the splittings at K between the layers of WSe₂ (2 values; 36% in changes between like cases, with 1 of 1 the right way; mark met); 7% for bilayers' shear modes (10 values, mostly too low; 29% in changes between like cases, with 4 of 4 the right way; mark met); 6% for their breathing modes (7 values, mostly too low; 48% in changes between like cases, with 5 of 5 the right way; mark met); 51% for a shear wall's width in WS₂ (Weston et al., arXiv:1911.12664, who don't define it; 1 value, too high; mark missed); 0.3% for hexagonal layers' lattice constants, against their bulk crystals' (11 values, mostly too high; 2.2% in changes between like cases, with 53 of 53 the right way; mark met); 1.6% for the distances between layers' middles, against their bulk crystals' (13 values, mostly too high; 3.4% in changes between like cases, with 67 of 67 the right way; mark met). The marks are our own, and were set beforehand.", "Barriers and binding energies weren't checked against measurements. In an early sample of these bilayers, the bridge's energy differs from the RPA's by 6% (40 cases, and 30% at worst) in r²SCAN+rVV10, and by 77% (40 cases, mostly above, and 124% at worst) in HSE06-D3(BJ). Neither the RPA nor HSE06-D3(BJ) has its own spacings, on which that energy depends steeply.", "The LDA has no long-range dispersion. Its binding energies in an early sample of bilayers differ from r²SCAN+rVV10's by 34% (144 cases, mostly below, and 50% at worst).", "In an early sample, Quantum ESPRESSO differs from VASP by 7% (47 cases, mostly below, and at worst −9.9 against +1.9 mV) in the step, and 11% (56 cases, mostly below, and 18% at worst) in the bridge's energy. Each such percentage is the sum of the differences' sizes over the sum of the values'. A later case can differ by more than the sample's worst.", "A Janus layer's own step differs between the codes through Quantum ESPRESSO's potentials, which were made for PBE. In one MoSSe layer its step is 11% under VASP's with PseudoDojo's and 5% over with SG15's, while harder potentials move VASP's by under 2%.", "Band edges and gaps weren't checked against measurements. These methods' gaps, HSE06's included, are usually under a free layer's quasiparticle gap."], "layers_from_the_bottom": [{"layer": "H-MoTe₂", "structure": "trigonal prismatic (H)", "r²SCAN+rVV10": {"own_lattice_constant_A": 3.536, "strain_percent": 0.99, "size_of_its_own_step_V": 0.0}}, {"layer": "PtSSe (Se–Pt–S from the bottom)", "structure": "octahedral (T)", "r²SCAN+rVV10": {"own_lattice_constant_A": 3.607, "strain_percent": -0.98, "size_of_its_own_step_V": 0.736}}], "symmetry": "The two hollow stackings aren't related by symmetry, so they can differ in energy, and their dipoles needn't be opposite.", "lattice_constant_A": {"r²SCAN+rVV10": 3.571, "rev-vdW-DF2": 3.573, "optB86b-vdW": 3.569, "LDA": 3.526}, "binding_energy_in_the_lower_hollow_meV_per_A2": {"r²SCAN+rVV10": 20.09, "LDA": 13.75}, "stackings": {"first hollow": {"sites": "AbA BaC", "spacing_A": {"r²SCAN+rVV10": 3.366, "rev-vdW-DF2": 3.247, "optB86b-vdW": 3.25, "LDA": 3.124}, "potential's_step_mV": {"r²SCAN+rVV10": -835.9, "rev-vdW-DF2": -853.5, "optB86b-vdW": -851.9, "LDA": -823.3, "HSE06-D3(BJ)": -845.5}, "upward_force_left_on_the_upper_layer_eV_per_A_per_cell": {"HSE06-D3(BJ)": -0.171}, "electrons_moved_up_1e12_per_cm2": {"r²SCAN+rVV10": [3.47]}, "shear_mode_of_rigid_layers_per_cm": {"r²SCAN+rVV10": 14.9, "optB86b-vdW": 15.8, "LDA": 17.8}, "breathing_mode_of_rigid_layers_per_cm": {"r²SCAN+rVV10": 25.5, "rev-vdW-DF2": 26.7, "optB86b-vdW": 26.5, "LDA": 28.3}, "gap_eV": {"r²SCAN+rVV10": 0.998, "rev-vdW-DF2": 0.9, "rev-vdW-DF2 with spin–orbit coupling": 0.736, "optB86b-vdW": 0.905, "LDA": 0.864, "HSE06": 1.37}, "valence_and_conduction_edges_against_the_vacuum_above_eV": {"r²SCAN+rVV10": [-5.97, -4.972], "rev-vdW-DF2": [-6.024, -5.124], "rev-vdW-DF2 with spin–orbit coupling": [-5.902, -5.166], "optB86b-vdW": [-5.973, -5.069], "LDA": [-5.984, -5.12], "HSE06": [-6.108, -4.738]}, "their_places": {"r²SCAN+rVV10": ["K, with 99% and 1% on the layers from the bottom", "0.73 of the way from Γ to K, with 10% and 90% on the layers from the bottom"], "rev-vdW-DF2 with spin–orbit coupling": ["K, with 98% and 2% on the layers from the bottom", "0.70 of the way from Γ to K, with 16% and 84% on the layers from the bottom"], "HSE06": ["K, with 100% and 0% on the layers from the bottom", "0.73 of the way from Γ to K, with 13% and 87% on the layers from the bottom"]}}, "second hollow": {"sites": "AbA CbA", "energy_over_the_first_hollow_meV_per_cell": {"r²SCAN+rVV10": 20.96, "LDA": 31.83, "HSE06-D3(BJ)": 23.65}, "spacing_A": {"r²SCAN+rVV10": 3.419, "rev-vdW-DF2": 3.277, "optB86b-vdW": 3.295, "LDA": 3.153}, "potential's_step_mV": {"r²SCAN+rVV10": -860.2, "rev-vdW-DF2": -887.0, "optB86b-vdW": -882.4, "LDA": -868.1, "HSE06-D3(BJ)": -873.8}, "upward_force_left_on_the_upper_layer_eV_per_A_per_cell": {"HSE06-D3(BJ)": -0.163}, "electrons_moved_up_1e12_per_cm2": {"r²SCAN+rVV10": [3.98]}, "shear_mode_of_rigid_layers_per_cm": {"r²SCAN+rVV10": 11.6, "optB86b-vdW": 12.8, "LDA": 14.2}, "breathing_mode_of_rigid_layers_per_cm": {"r²SCAN+rVV10": 21.9, "rev-vdW-DF2": 22.0, "optB86b-vdW": 21.8, "LDA": 21.2}, "gap_eV": {"r²SCAN+rVV10": 1.067, "rev-vdW-DF2": 0.978, "rev-vdW-DF2 with spin–orbit coupling": 0.818, "optB86b-vdW": 0.978, "LDA": 0.977, "HSE06": 1.413}, "valence_and_conduction_edges_against_the_vacuum_above_eV": {"r²SCAN+rVV10": [-5.979, -4.913], "rev-vdW-DF2": [-6.037, -5.059], "rev-vdW-DF2 with spin–orbit coupling": [-5.913, -5.095], "optB86b-vdW": [-5.983, -5.005], "LDA": [-6.011, -5.034], "HSE06": [-6.124, -4.711]}, "their_places": {"r²SCAN+rVV10": ["K, with 99% and 1% on the layers from the bottom", "0.73 of the way from Γ to K, with 13% and 87% on the layers from the bottom"], "rev-vdW-DF2 with spin–orbit coupling": ["K, with 98% and 2% on the layers from the bottom", "0.73 of the way from Γ to K, with 18% and 82% on the layers from the bottom"], "HSE06": ["K, with 99% and 1% on the layers from the bottom", "K, with 100% and 0% on the layers from the bottom"]}}, "bridge": {"sites": "midway between the hollows", "energy_over_the_first_hollow_meV_per_cell": {"r²SCAN+rVV10": 25.44, "LDA": 35.12, "HSE06-D3(BJ)": 42.91}, "spacing_A": {"r²SCAN+rVV10": 3.506, "LDA": 3.291}, "potential's_step_mV": {"r²SCAN+rVV10": -835.4, "LDA": -823.8, "HSE06-D3(BJ)": -849.8}, "upward_force_left_on_the_upper_layer_eV_per_A_per_cell": {"HSE06-D3(BJ)": -0.156}}, "eclipsed": {"sites": "AbA AcB", "energy_over_the_first_hollow_meV_per_cell": {"r²SCAN+rVV10": 83.27, "LDA": 88.53, "HSE06-D3(BJ)": 160.62}, "spacing_A": {"r²SCAN+rVV10": 4.024, "rev-vdW-DF2": 3.923, "optB86b-vdW": 3.923, "LDA": 3.9}, "potential's_step_mV": {"r²SCAN+rVV10": -789.2, "rev-vdW-DF2": -803.2, "optB86b-vdW": -803.1, "LDA": -762.2, "HSE06-D3(BJ)": -811.9}, "upward_force_left_on_the_upper_layer_eV_per_A_per_cell": {"HSE06-D3(BJ)": -0.122}}}, "sliding_between_the_hollows": {"change_in_the_step_from_the_first_to_the_second_mV": {"r²SCAN+rVV10": -24.3, "rev-vdW-DF2": -33.4, "optB86b-vdW": -30.5, "LDA": -44.8, "HSE06-D3(BJ)": -28.3}, "half_the_change_in_polarisation_pC_per_m": {"r²SCAN+rVV10": 0.108, "rev-vdW-DF2": 0.148, "optB86b-vdW": 0.135, "LDA": 0.198, "HSE06-D3(BJ)": 0.125}, "methods_agree_on_that_change's_sign": "yes", "methods_agree_on_the_lower_hollow": "yes", "barrier_from_the_lower_hollow_meV_per_cell": {"r²SCAN+rVV10": 27.47, "LDA": 39.18}, "barrier_from_the_lower_hollow_meV_per_A2": {"r²SCAN+rVV10": 2.488, "LDA": 3.639}, "barrier_from_the_higher_hollow_meV_per_cell": {"r²SCAN+rVV10": 6.52, "LDA": 7.35}, "largest_shear_stress_out_of_the_lower_hollow_MPa": {"r²SCAN+rVV10": 494.0, "LDA": 694.0}}, "r²SCAN+rVV10_along_the_long_diagonal": {"shift_from_the_eclipsed_stacking_A": [0.0, 1.031, 2.062, 2.577, 3.093, 3.608, 4.124, 5.155], "energy_meV_per_cell": [83.27, 53.78, 0.0, 11.85, 25.44, 26.17, 20.96, 58.22], "spacing_A": [4.024, 3.75, 3.366, 3.425, 3.506, 3.482, 3.419, 3.776], "potential's_step_mV": [-789.2, -809.1, -835.9, -834.7, -835.4, -847.4, -860.2, -811.0]}, "r²SCAN+rVV10_structure_in_the_first_hollow": {"cell_A": [[3.0927, -1.7856, 0.0], [3.0927, 1.7856, 0.0], [0.0, 0.0, 24.0]], "fractional_positions": {"Te": "0.0000 0.0000 0.3009; 0.0000 0.0000 0.4497", "Mo": "0.3333 0.3333 0.3753", "Se": "0.3333 0.3333 0.5900", "Pt": "0.0000 0.0000 0.6473", "S": "0.6667 0.6667 0.6991"}}, "run_times": ["r²SCAN+rVV10 relaxation in VASP, 15 runs (3 to 6 atoms): 45 to 468 s each on 8 vCPUs (AMD EPYC, Intel Xeon).", "r²SCAN+rVV10 relaxation in VASP, 6 runs (6 atoms): 235 to 664 s each on 16 vCPUs (AMD EPYC).", "r²SCAN+rVV10 single point and bands in VASP, 2 runs (6 atoms): 280 to 289 s each on 16 vCPUs (AMD EPYC).", "r²SCAN+rVV10 single points in VASP, 2 runs (6 atoms): 455 to 520 s each on 8 vCPUs (AMD EPYC, Intel Xeon).", "rev-vdW-DF2 relaxation in VASP, 18 runs (3 to 6 atoms): 22 to 364 s each on 8 vCPUs (AMD EPYC, Intel Xeon).", "rev-vdW-DF2 single point and bands in VASP, 2 runs (6 atoms): 118 to 165 s each on 8 vCPUs (AMD EPYC).", "rev-vdW-DF2 single point and bands with spin–orbit coupling in VASP, 2 runs (6 atoms): 653 s each on 16 vCPUs (AMD EPYC).", "rev-vdW-DF2 single points in VASP, 2 runs (6 atoms): 173 to 263 s each on 8 vCPUs (AMD EPYC).", "optB86b-vdW relaxation in VASP, 18 runs (3 to 6 atoms): 32 to 385 s each on 8 vCPUs (AMD EPYC, Intel Xeon).", "optB86b-vdW single point and bands in VASP, 2 runs (6 atoms): 116 to 135 s each on 8 vCPUs (AMD EPYC, Intel Xeon).", "optB86b-vdW single points in VASP, 2 runs (6 atoms): 274 to 281 s each on 8 vCPUs (AMD EPYC, Intel Xeon).", "LDA relaxation in VASP, 18 runs (3 to 6 atoms): 17 to 401 s each on 8 vCPUs (AMD EPYC, Intel Xeon).", "LDA single point and bands in VASP, 2 runs (6 atoms): 169 to 177 s each on 8 vCPUs (AMD EPYC).", "LDA single points in VASP, 2 runs (6 atoms): 171 to 208 s each on 8 vCPUs (AMD EPYC, Intel Xeon).", "HSE06-D3(BJ) single point in VASP, 4 runs (6 atoms): 2,805 to 8,087 s each on 32 vCPUs (AMD EPYC).", "r²SCAN+rVV10 single points with spin in VASP, 2 runs (6 atoms): 402 to 798 s each on 8 vCPUs (AMD EPYC).", "r²SCAN+rVV10 single points of the layers, together and alone, in VASP, 2 runs (6 atoms): 171 to 199 s each on 8 vCPUs (AMD EPYC)."]}